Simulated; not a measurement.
{"formula": "PbTaSe2", "space_group": "P-6m2", "property": "sound speeds, the Debye temperature, and rough estimates of the thermal conductivity", "method": {"name": "Christoffel's equation for sound, starting from the crystal as relaxed in r²SCAN+D3", "program": "dft", "run_in": "r²SCAN+D3", "by_quantity": ["Debye temperature, longitudinal speed of sound, transverse speed of sound: r²SCAN+D3, from the elastic constants"], "in_general": "The elastic constants, from strained cells in the ground state's own method, give the speeds and the Debye temperature. Cahill's model gives the conductivity of a glass, and Slack's formula a rough one for the crystal, with no scattering calculated and the anharmonicity guessed from Poisson's ratio. In our test on 51 measured crystals, with r²SCAN's elastic constants, Slack's was typically off by a factor of 2.6, either way. The ground state's own program gives the stresses. Our own scripts fit the elastic constants to them, and apply the published formulas."}, "values": {"longitudinal_sound_speed_of_a_polycrystal_in_km/s": 3.26, "shear_sound_speed_of_a_polycrystal_in_km/s": 1.57, "Debye_mean_of_the_sound_speeds_in_km/s": 1.53, "highest_sound_speed_in_any_direction_in_km/s": 4.23, "lowest_sound_speed_in_any_direction_in_km/s": 0.71, "acoustic_impedance_of_a_polycrystal_in_MRayl": 30.8, "Debye_temperature_from_the_elastic_constants_in_K": 158, "least_lattice_thermal_conductivity_at_300_K_by_Cahill's_model_in_W/(m_K)": 0.41, "lattice_thermal_conductivity_at_300_K_by_Slack's_formula_in_W/(m_K)": null}, "structure": {"cell": {"a": 3.444, "c": 9.354}, "sites": [["Pb", "1a", 0, 0, 0], ["Ta", "1d", "1/3", "2/3", 0.5], ["Se", "2g", 0, 0, 0.3236]], "relaxed_in": "r²SCAN+D3", "starting_structure": "a measured one from the Crystallography Open Database"}, "notes_on_the_results": {"notes": ["Sound, from the elastic constants by the DFT code's r²SCAN+D3: in a polycrystal 3.26 km/s lengthwise and 1.57 in shear, from a bulk modulus of 69.4 GPa, a shear modulus of 23.4 GPa and a density of 9.43 g/cm³. Its acoustic impedance is 30.8 MRayl.", "The three waves' speeds in km/s are 3.87, 2.29 and 0.71 along a; 4.23, 0.71 and 0.71 along c. Over all directions they range from 0.71 to 4.23.", "Debye temperature: 158 K, from a mean speed of 1.53 km/s, which is over the single crystal's directions and weights the slowest waves most.", "Cahill's model gives 0.41 W/(m K) at 300 K for the conductivity that its lattice would have as a glass, which is roughly the least that it could have.", "In r²SCAN+D3 it is a metal, whose electrons carry and scatter heat, so Slack's estimate is left out."]}, "run_times": {"this_calculation": ["r²SCAN+D3 relaxation in a fixed cell for the elastic constants, 4 runs (4 atoms, 3,528 k-points): from 19 s (4 steps) to 2.7 min (5 steps) on 16 vCPUs, summing to 5.1 min."]}}